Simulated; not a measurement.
{"formula": "BaNiS2", "space_group": "Cmcm", "property": "orbital make-up of the electronic states", "method": {"name": "r²SCAN, with Löwdin's projections of the states", "program": "our DFT code", "known_error": "In our tests on 61 crystals, our DFT code and VASP agreed within 0.05 eV on a centre and 1 point on a share nine times in ten, but another choice of orbitals often changes a share by 10 to 60% of itself, and typically moves a centre by 0.1 eV, or by 0.3 for an early metal's d and 0.7 for a metal's p."}, "notes": ["Our DFT code projects the states on free atoms' orbitals, made orthogonal by Löwdin's method, and our own script averages over energy, so counts and shares are approximate.", "A shell's centre is the mean energy of the middle 80% of its filled states, over all its element's atoms, and its marks are the means around their 10% and 90% points. Its count includes its share of the bonds, so a formally empty shell has one too.", "Energies are from the valence-band top, and states are counted down to −12 eV, or −17 for Ba 5p and S 3p. A shell may have gaps between its marks, so its centre is a mean and needn't be a level. Weight in a distant band can pull a mark far out, and the centre too.", "The shares of the highest filled and the lowest empty state are means over any states that are degenerate with them. Those within 0.3 eV can differ, since a flatter band nearby can outweigh that state.", "The rest of the states lies in shells that aren't named, such as most elements' outer s, or in no orbital, as between the atoms. Most metals' empty p shells aren't projected on, so their neighbours' counts and shares take in part of that weight.", "The empty d shell of Ba is projected on for the shares, and not for the counts.", "The d shell of Ba is wide enough to take in part of the neighbours' states, so its weight in the filled states can be too high.", "These states are calculated without spin–orbit coupling, which would split Ba 5p."], "caution": "The crystal's structure or ground state is in some doubt; see the notes after the results.", "structure": {"cell": {"a": 6.734, "b": 10.799, "c": 5.276}, "sites": [["Ba", "4c", 0, 0.3482, 0.25], ["Ni", "4a", 0, 0, 0], ["S", "8g", 0.2236, 0.0897, 0.25]], "relaxed_in": "r²SCAN", "starting_structure": "a calculated one from the Alexandria database"}, "values": {"filled_shells": {"Ba 5p": {"electrons_per_atom": 6.0, "centre_eV": -13.14, "lower_mark_eV": -14.1, "upper_mark_eV": -12.3}, "Ni 3d": {"electrons_per_atom": 8.7, "centre_eV": -1.73, "lower_mark_eV": -4.2, "upper_mark_eV": -0.6}, "S 3p": {"electrons_per_atom": 5.0, "centre_eV": -3.36, "lower_mark_eV": -5.2, "upper_mark_eV": -1.1}}, "shares_within_0.3_eV_of_the_valence_band_top_percent": {"Ni 3d": 83, "S 3p": 12, "Ba 5d": 4, "the rest": 2}, "shares_within_0.3_eV_of_the_conduction_band_bottom_percent": {"Ni 3d": 44, "S 3p": 36, "Ba 5d": 18, "the rest": 2}, "shares_of_the_highest_filled_state_percent": {"Ni 3d": 86, "S 3p": 11, "Ba 5d": 1, "the rest": 2}, "shares_of_the_lowest_empty_state_percent": {"Ni 3d": 47, "S 3p": 29, "Ba 5d": 23, "the rest": 1}}, "ground_state": {"method": "r²SCAN", "program": "our DFT code", "energy_above_hull_meV_per_atom": 23, "magnetic_order": "none"}, "notes_on_the_results": {"notes": ["The highest energy at which Ba 5p holds most of the states is −12.69 eV, with no empty range between that and the next filled states.", "The remaining notes are on the crystal's structure and ground state.", "In r²SCAN, a gap as narrow as this crystal's is often half the real one, or less."]}, "run_times": {"this_property": ["Our DFT code, r²SCAN single point with density of states, 2 runs (8 atoms, 150 k-points, 1,100-point k-mesh for the density of states): 13 to 16 s each on 16 vCPUs (Intel Xeon).", "Of these, the runs added for the analysis of the shells (methods run: r²SCAN) used 4.3 vCPU-minutes.", "Of these, the runs added for the analysis of the band edges (methods run: r²SCAN) used 3.5 vCPU-minutes.", "A calculation may also rest on runs that weren't added for it."]}}